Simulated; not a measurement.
{"formula": "MgAl2S4", "space_group": "Pnma", "property": "point defect", "of": {"defect": "Mg on Al's site", "site": ["Al", "4a", 0, 0, 0]}, "method": {"name": "HSE06 supercell at one k-point, with the atoms held where r²SCAN left them after a search in PBEsol, and corrected for its size", "program": "VASP 6.6.1, with our DFT code for the band gap and the permittivities, and pydefect 0.10.1 for the correction", "known_error": "This sort of defect wasn't checked systematically, but donors' levels deeper than 0.1 eV were 0.3 eV from measured ones on average, and anion vacancies' 0.5 eV; it binds localised holes less deeply than our study in r²SCAN, by up to 2 eV in the widest gaps."}, "notes": ["Charges from +1 to −1 were calculated, in a supercell of 112 atoms whose images lie 13.9 Å apart. There, at one mean-value k-point, away from Γ, VASP relaxed nine defect structures with PBEsol, and then, with r²SCAN, the best at each charge that the defect held. A relaxation stops, often at its first step in the second functional, once it is predicted to gain under 4 meV more in the first or 8 meV in the second, and that gain is counted. One that runs out of steps may have up to 50 meV left. The size correction (after Kumagai and Oba) uses a static permittivity of 9.3 to 10.1 by axis. Of two sites it is on the one that is lowest at a charge of −1, by 0.57 eV in PBEsol. Its other charges were started only there, and on another site its levels may differ.", "Only the nearest neighbours are listed, so longer bonds may be left out.", "The remaining notes are on the crystal's structure and ground state.", "The gap in r²SCAN is typically 20 to 30% too narrow, by our tests."], "caution": "Some of these results are doubtful; see the notes after them.", "values": {"host_band_gap_eV": 4.06, "stable_charges": [0, -1], "further_charges_may_be_stable": true, "transition_levels": [{"charges": "0/-1", "above_valence_band_eV": null, "below_conduction_band_eV": null}]}, "structure": {"cell": {"a": 12.549, "b": 7.234, "c": 5.925}, "sites": [["Mg", "4c", 0.2347, 0.25, 0.4979], ["Al", "4a", 0, 0, 0], ["Al", "4c", 0.4149, 0.25, 0.91], ["S", "4c", 0.0739, 0.25, 0.7711], ["S", "4c", 0.4158, 0.25, 0.2868], ["S", "8d", 0.158, 0.5048, 0.2396]], "relaxed_in": "r²SCAN", "starting_structure": "a measured one from the Crystallography Open Database"}, "ground_state": {"method": "r²SCAN", "program": "our DFT code", "energy_above_hull_meV_per_atom": 0, "magnetic_order": "none"}, "notes_on_the_results": {"notes": ["VASP then ran HSE06 on two of the defect's structures and on the perfect cell, with the atoms held. Those are the states that were stable in r²SCAN or might become so, and the hybrid hasn't tested any other charge. The valence-band top is the perfect cell's highest level, moved by r²SCAN's step from its k-point to the true top, and the gap of 4.1 eV is HSE06's by our DFT code.", "As the Fermi level rises through the gap, the defect's charge goes from 0 to −1. (0/−1) isn't settled: at a charge of 0, the study in r²SCAN, with self-interaction taken out, traps its hole, and the hybrid binds it less than that study does, and by under 0.6 eV if at all, on a structure from that study. It isn't known whether the defect can turn positive.", "Counting from the valence-band top, the study from r²SCAN's energies, in the same gap, has (0/−1) at 0.77 eV. That study's energy at a charge of 0 isn't plain r²SCAN's, whose self-interaction tends to spread a carrier. The trapped hole's energy is taken from its orbital, as calculated in the same structure without that carrier.", "At a charge of −1, it has 6 S at 2.55 to 2.58 Å, where Al had 6 S at 2.44 Å.", "With self-interaction taken out, the study in r²SCAN traps a hole 0.77 eV from the valence-band top, at a charge of 0. Methods can differ by half an eV or more on such a carrier, even on one structure.", "These further numbers aren't settled. A state at a charge of 0 isn't counted, since a carrier is bound less than in r²SCAN with its self-interaction taken out. If it is counted, then by HSE06's own states, at 0 and −1, (0/−1) lies 0.38 eV above the valence-band top.", "No starting structure put a second hole into the first one's distortion, so a state with two may lie lower than any here, which would deepen its level or add one.", "HSE06 often makes so wide a gap too narrow, by a few tenths of an eV or, in the widest, by over 2 eV, so levels may lie further from one edge or both than is given, and one just inside the true gap may be missed.", "The remaining notes are on the crystal's structure and ground state.", "Only estimates put some other structures of this formula higher, so one may still be lower. They rest on stored DFT results in ABINIT's r²SCAN, shifted by a fit to the scale of our DFT code's r²SCAN. Only the shift depends on structures that a learned potential relaxed."]}, "run_times": {"this_property": ["Our DFT code, r²SCAN single point (28 atoms, 16 k-points): 13 s on 4 vCPUs (AMD EPYC).", "Our DFT code, HSE06 single point with band energies (28 atoms, 18 k-points, bands at 4 k-points): 3.2 min on 16 vCPUs (AMD EPYC).", "Our DFT code, r²SCAN single point with band energies (28 atoms, 40 k-points, bands at 4 k-points): 18 s on 4 vCPUs (AMD EPYC).", "Our DFT code, r²SCAN DFPT Γ-point phonons, permittivity and Born charges with their ground state (28 atoms, 16 k-points, further k-points of its own for the field's response): 67 s on 16 vCPUs (AMD EPYC).", "pydefect, finite-size charge corrections, 18 runs: 2 to 4 s each on 4 vCPUs, summing to 45 s.", "Its runs, timed or not, include those on the perfect crystal, and the semilocal search for the defect's structures."]}}